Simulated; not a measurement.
{"formula": "Er3CoGaS7", "space_group": "P6_3", "property": "a calculation that gave no result", "of": {"calculation": "small strains"}, "method": {"name": "small strains, for the crystal as relaxed in r²SCAN", "program": "Our DFT code for the ground state"}, "notes": ["The remaining notes are on the crystal's structure and ground state.", "Er is calculated as trivalent, with its 4f electrons held in the core, so their moment and levels are left out. Its PAW file is pslibrary's, regenerated with an added f projector that was set by agreement with VASP.", "r²SCAN can choose the wrong magnetic order, or give one to a crystal that really has none."], "caution": "The crystal's structure or ground state is in some doubt; see the notes after the results.", "structure": {"cell": {"a": 9.509, "c": 6.121}, "sites": [["Er", "6c", 0.1554, 0.3774, 0], ["Co", "2a", 0, 0, 0.33], ["Ga", "2b", "1/3", "2/3", 0.4274], ["S", "2b", "1/3", "2/3", 0.7937], ["S", "6c", 0.0876, 0.5679, 0.2667], ["S", "6c", 0.1043, 0.2372, 0.5948]], "relaxed_in": "r²SCAN", "starting_structure": "a calculated one from the Materials Project"}, "ground_state": {"method": "r²SCAN", "program": "our DFT code", "energy_above_hull_meV_per_atom": 37, "magnetic_order_without_4f_moments": "antiferromagnetic", "kind_of_order_is_decided_in_this_method": false}, "notes_on_the_results": {"notes": ["A strained cell's calculation didn't finish.", "The remaining notes are on the crystal's structure and ground state.", "The magnetic order is undecided, since the states that were compared may fill their orbitals differently.", "In its magnetic order, a distortion shifts atoms by up to 0.03 Å, which is averaged out in the structure that is given.", "Without a U, the gap in r²SCAN of a compound with moments on an open d shell can be several times too narrow."]}, "run_times": {"this_calculation": ["Our DFT code, r²SCAN relaxation in a fixed cell for the elastic constants, with its SCF unconverged, 2 runs (96 atoms, 30 k-points, spin-polarised): 1.8 to 2.7 h each on 16 vCPUs (AMD EPYC).", "Our DFT code, r²SCAN relaxation in a fixed cell for the elastic constants, out of memory (96 atoms, 30 k-points, spin-polarised): 10 s on 32 vCPUs (AMD EPYC).", "Together these used 71 vCPU-hours."]}}